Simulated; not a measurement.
{"formula": "TmNiSi2", "space_group": "Cmcm", "property": "surface energy and work function", "of": {"face": "(0 0 1)", "termination": "TmNiSi2, with TmNiSi2 at 1.95 Å beneath it as cut"}, "method": {"name": "r²SCAN on a slab", "program": "our DFT code", "known_error": "In our r²SCAN tests, work functions were 0.2 eV too low on average and up to 0.7 (37 faces of 16 crystals), and five elements' mean surface energies within 21% of measurement; compounds' are untested."}, "notes": ["The slab has no spin, so any moment that Ni would take up at the face is left out.", "The surface stress is rough: in our test on one face of a metal, it went from 0.8 to 1.9 N/m with the mesh and the thickness.", "The cut breaks 18.7 Tm–Si (2.96 to 3.07 Å), 12.5 Tm–Ni (2.99 Å), 6.2 Ni–Si (2.30 Å) and 3.1 Si–Si (2.35 Å) bonds per nm², for the two new faces together.", "The slab is bare and stoichiometric. A learned potential (PET-OMat) chose its cut and starting positions, from which r²SCAN relaxed it. A reconstruction may have been missed, and no other thickness was tried.", "The remaining notes are on the crystal's structure and ground state.", "Tm is calculated as trivalent, with its 4f electrons held in the core, so their moment and levels are left out. Its PAW file is pslibrary's, regenerated with an added f projector that was set by agreement with VASP."], "structure": {"cell": {"a": 3.899, "b": 16.42, "c": 3.907}, "sites": [["Tm", "4c", 0, 0.1059, 0.25], ["Ni", "4c", 0, 0.3242, 0.25], ["Si", "4c", 0, 0.4601, 0.25], ["Si", "4c", 0, 0.7495, 0.25]], "relaxed_in": "r²SCAN", "starting_structure": "a calculated one from the Materials Project", "slab": {"atoms": 24, "thickness_A": 11.7, "surface_cell": {"a": 3.9, "b": 8.44, "gamma": 76.6}}}, "values": {"surface_energy_J_per_m2": 1.52, "work_function_eV": 4.23, "tensile_surface_stress_averaged_over_directions_N_per_m": 2.6, "outer_atoms_move_out_from_slab_middle_A": {"Tm": -0.07, "Ni": -0.01, "Si": 0.06}}, "ground_state": {"method": "r²SCAN", "program": "our DFT code", "energy_above_hull_meV_per_atom": 0, "magnetic_order_without_4f_moments": "none"}, "run_times": {"this_property": ["The learned potential PET-OMat, first guess at the structure, which DFT may not use (8 atoms): 10 s on 4 vCPUs (AMD EPYC).", "The learned potential PET-OMat, screening and relaxations of candidate slabs, 3 runs (at most 112 atoms): from 22 s (1 face) to 2.7 min (14 faces) on 16 vCPUs (AMD EPYC), summing to 3.6 min.", "Our DFT code, r²SCAN relaxation in a fixed cell, 2 runs (cell with vacuum): 17 s (16 atoms, 100 k-points, 4 steps) and 35 s (40 atoms, 28 k-points, 5 steps) on 16 vCPUs.", "Our DFT code, r²SCAN relaxation in a fixed cell (24 atoms, 50 k-points, cell with vacuum, 5 steps): 5 s on one H100 GPU.", "Our DFT code, r²SCAN single point (40 atoms, 60 k-points, cell with vacuum): 5 s on one H100 GPU.", "Our DFT code, r²SCAN single point, 3 runs: from 35 s (8 atoms, 1,666 k-points) to 2.6 min (24 atoms, 98 k-points, cell with vacuum) on 4 vCPUs, summing to 4.6 min.", "Our DFT code, r²SCAN single point, 2 runs: 26 s (16 atoms, 196 k-points, cell with vacuum) and 30 s (8 atoms, 1,568 k-points) on 16 vCPUs (Intel Xeon).", "Together these used 1.8 vCPU-hours and 9 s of an H100.", "These runs were for 3 cuts of its faces together."]}}